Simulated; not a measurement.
{"conductor": "Ru (hcp)", "boundary": "(21-31) twin boundary", "disorientation_deg": 32, "guest": "Si", "series": ["The resistance that guests add to the (21-31) twin boundary of Ru (hcp)", "The resistance that Si adds to conductors' grain boundaries"], "method": "Landauer transmission at zero bias between two semi-infinite perfect crystals, from plane-wave PAW DFT in our DFT code, in r²SCAN, PBEsol and LAK (the meta-GGA of Lebeda, Aschebrock and Kümmel), all on one structure. The junction's potential comes from a slab of 108 atoms, with about 15 Å or more of each crystal, k-points that span 38 Å or more, a Gaussian smearing of 0.1 eV and no search for lower electronic states. Each crystal's potential comes from a bulk run of its own. The plane waves fade out smoothly around 450 eV in r²SCAN, 360 eV in PBEsol and 570 eV in LAK. The conductance per area, G, is averaged over the electrons' energies at 300 K, with the atoms at rest, and is summed over 468 inequivalent k-points in r²SCAN, which the program refined. With G₁ and G₂ the perfect crystals' ballistic conductances, the specific resistance is 1/G − (1/G₁ + 1/G₂)/2, a formula that takes the arriving electrons' directions to be randomised. 1 fΩ m² is 10⁻¹⁵ Ω m². Those sizes and methods are of the cell with 3.21 guests per nm². The clean boundary has the same cutoffs, in its own repeat.", "structure_found_by": "The clean boundary is flat, ordered and at 0 K. 1,665 trials on interatomic potentials, ranked by the learned potential PET-MAD, proposed its forms. r²SCAN relaxed the best in a periodic bicrystal, whose boundaries are about 12 Å apart, and this is the lowest that ended soundly, or the simplest that ties with it. It was then set between two perfect crystals at r²SCAN's lattice, which were held at the offset of that bicrystal's grains, and r²SCAN relaxed the 18 Å between them again, in a slab with about 7 Å or more of each. At 1.07 guests per nm², a learned potential proposed the guest's sites, r²SCAN relaxed 7 of them, and the lowest sound one was taken. Each denser cell starts from that site in a smaller repeat, with no new search, so it needn't be the lowest form at its coverage, and whether it would form wasn't calculated. Every cell was relaxed as a bicrystal with guests at one of its two boundaries, whose grains could part and slide, and then between perfect crystals as the clean one was. The guests are an ordered array, and not a random one. The dilute guest had no moment over 0.1 μB, so no cell has spin.", "tests": "On 15 ordered grain boundaries in 11 conductors, 25 Å of each crystal in the slab changed the resistance by at most 0.5%. Relaxing a region about 10 Å thicker around each of those boundaries changed its resistance by at most 2%. As a second code, SIESTA with TBtrans repeated 200 of our smaller ordered boundaries in PBEsol, on the same structures and by the same formula. Of those, 95 had a guest, and 183 were drawn at random. It gave no result on 2 more. Our DFT code's whole resistance differed from SIESTA's by a median 1.3%, and by at most 20%. In seven null tests, in which the guest was the host's own atom in a shaken supercell, the resistance came within 1.5% of the clean boundary's, and our margin for a real change is twice that. Without the refined run, what the guests add in the main method moved by a median 0.2% of the clean boundary's resistance, and by at most 3%, in 51 cells of 19 cases. A null test at copper's coherent twin was then 3.6% off, so without that run the margin is 7% at a boundary that reflects under a tenth.", "lab_check": "We found no usable measurement of what a known amount of an impurity adds to a boundary's resistance. On elemental metals' clean boundaries this method missed its lab check, as in earlier studies, since real polycrystals resisted up to several times as much.", "the_dilute_site": {"about": "In r²SCAN, PBEsol and RPBE, on r²SCAN's structures, scaled to each method's lattice, at a fixed length and at 0 K. A negative energy favours the boundary over the guest's lowest site in the bulk. In 20 tests, twice the area moved such an energy by about 0.04 eV on average (3 to 6% of the mean size), and by 0.2 eV at most. The lab check above isn't of these energies.", "sort": "in place of Ru", "distance_from_the_boundary's_plane_A": 1.49, "segregation_energy_eV": {"r²SCAN": -1.13, "PBEsol": -1.16, "RPBE": -1.08}}, "by_coverage": [{"guests_per_nm2": 1.07, "guests'_spacing_along_their_rows_and_between_those_A": [8.9, 10.5], "doubts": ["Some of these results are doubtful; see the notes after them."], "results": {"r²SCAN": {"specific_resistance_fOhm_m2": 0.844, "conductance_per_fOhm_m2": 0.6653, "perfect_crystal's_ballistic_conductance_per_fOhm_m2": 1.52, "percent_of_channels_reflected": 56.2, "program's_estimate_of_the_k_sum's_error_in_the_conductance_percent": 0.9}, "PBEsol": {"specific_resistance_fOhm_m2": 0.845, "conductance_per_fOhm_m2": 0.6637, "perfect_crystal's_ballistic_conductance_per_fOhm_m2": 1.51, "percent_of_channels_reflected": 56.1, "program's_estimate_of_the_k_sum's_error_in_the_conductance_percent": 0.9}, "LAK": {"specific_resistance_fOhm_m2": 0.853, "conductance_per_fOhm_m2": 0.6618, "perfect_crystal's_ballistic_conductance_per_fOhm_m2": 1.52, "percent_of_channels_reflected": 56.5, "program's_estimate_of_the_k_sum's_error_in_the_conductance_percent": 0.8}}, "clean_boundary's_specific_resistance_fOhm_m2": {"r²SCAN": 0.767, "PBEsol": 0.767, "LAK": 0.778}, "added_resistance_fOhm_m2": {"r²SCAN": 0.077, "PBEsol": 0.078, "LAK": 0.075}, "added_as_percent_of_the_clean": {"r²SCAN": 10, "PBEsol": 10, "LAK": 10}, "agreement": "All 3 methods with a value have it raise the resistance, by 10%.", "in_r²SCAN": {"guest's_neighbours_within_1.25_times_its_shortest_bonds_A": {"Ru": [2.34, 2.45, 2.53, 2.54, 2.57, 2.6, 2.6, 2.63, 2.67, 2.95]}, "widening_over_the_clean_boundary_A": -0.02, "grains'_slide_from_the_start_A": 0.1, "largest_change_in_a_distance_under_3.5_A_from_the_start_A": 0.05, "guest's_Bader_charge_e": 0.58}, "notes_on_the_results": {"doubts": ["In r²SCAN and PBEsol and LAK this cell or the clean one lacks the second, refined self-consistent run, so their difference is less sure."]}}, {"guests_per_nm2": 3.21, "guests'_spacing_along_their_rows_and_between_those_A": [5.0, 6.2], "doubts": ["Some of these results are doubtful; see the notes after them."], "results": {"r²SCAN": {"specific_resistance_fOhm_m2": 0.984, "conductance_per_fOhm_m2": 0.6082, "perfect_crystal's_ballistic_conductance_per_fOhm_m2": 1.51, "percent_of_channels_reflected": 59.8, "program's_estimate_of_the_k_sum's_error_in_the_conductance_percent": 0.8}, "PBEsol": {"specific_resistance_fOhm_m2": 0.984, "conductance_per_fOhm_m2": 0.6066, "perfect_crystal's_ballistic_conductance_per_fOhm_m2": 1.51, "percent_of_channels_reflected": 59.7, "program's_estimate_of_the_k_sum's_error_in_the_conductance_percent": 0.7}, "LAK": {"specific_resistance_fOhm_m2": 0.994, "conductance_per_fOhm_m2": 0.6051, "perfect_crystal's_ballistic_conductance_per_fOhm_m2": 1.52, "percent_of_channels_reflected": 60.1, "program's_estimate_of_the_k_sum's_error_in_the_conductance_percent": 0.8}}, "clean_boundary's_specific_resistance_fOhm_m2": {"r²SCAN": 0.767, "PBEsol": 0.767, "LAK": 0.778}, "added_resistance_fOhm_m2": {"r²SCAN": 0.217, "PBEsol": 0.217, "LAK": 0.215}, "added_as_percent_of_the_clean": {"r²SCAN": 28, "PBEsol": 28, "LAK": 28}, "agreement": "All 3 methods with a value have it raise the resistance, by 28%.", "in_r²SCAN": {"guest's_neighbours_within_1.25_times_its_shortest_bonds_A": {"Ru": [2.3, 2.43, 2.48, 2.51, 2.53, 2.59, 2.64, 2.64, 2.8, 2.86]}, "widening_over_the_clean_boundary_A": -0.08, "grains'_slide_from_the_start_A": 0.4, "largest_change_in_a_distance_under_3.5_A_from_the_start_A": 0.38, "guest's_Bader_charge_e": 0.68}, "notes_on_the_results": {"doubts": ["From its start at the searched site the grains slid by 0.4 Å, and neighbours' distances changed by up to 0.4 Å. So the boundary has changed its form, and the added resistance includes that.", "In r²SCAN and PBEsol and LAK this cell or the clean one lacks the second, refined self-consistent run, so their difference is less sure."]}}], "the_boundary": {"about": "In r²SCAN, for the clean boundary in the periodic bicrystal. A bond joins atoms within 3.24 Å. An atom is disturbed if its neighbours lie, as a root mean square, over a tenth of the shortest bond from their places in either grain.", "lattice_constants_A": [2.704, 2.704, 4.262], "energy_J_m2": 1.965, "excess_volume_A3_per_A2": 0.3, "repeat's_area_A2": 31.1, "the_boundary's_plane_is": "no mirror or glide plane", "disturbed_atoms_per_nm2": 35.3, "net_bonds_missing_per_nm2": 22.5, "shortest_distances_A": {"bicrystal": {"Ru–Ru": 2.33}, "bulk": {"Ru–Ru": 2.64}}}, "structure_at_3.21_guests_per_nm2": {"guest's_place_among_the_atoms_between_counted_from_0": 16, "repeat_in_the_plane_A": [[5.0477, 0.0, 0.0], [-1.4262, 6.1701, 0.0]], "lower_crystal": {"fills_the_heights_below_A": 3.78, "vectors_A": [[5.0477, 0.0, 0.0], [-1.4262, 6.1701, 0.0], [1.4486, 2.1125, 0.8666]], "atoms_A": [["Ru", -0.528, 2.924, 6.018], ["Ru", -3.052, 2.628, 6.741]]}, "atoms_between_A": [["Ru", 1.271, 2.465, 4.139], ["Ru", 0.199, 4.874, 4.289], ["Ru", 2.72, 4.574, 5.017], ["Ru", 3.077, 0.812, 5.145], ["Ru", 0.555, 0.516, 5.872], ["Ru", -0.525, 2.928, 6.012], ["Ru", 2.005, 2.62, 6.729], ["Ru", 0.919, 5.038, 6.899], ["Ru", 3.442, 4.752, 7.627], ["Ru", 3.823, 0.961, 7.76], ["Ru", 1.289, 0.694, 8.492], ["Ru", 0.18, 3.082, 8.565], ["Ru", 2.741, 2.807, 9.283], ["Ru", 1.633, 5.239, 9.542], ["Ru", -0.902, 4.908, 10.269], ["Ru", 4.497, 1.108, 10.339], ["Si", 0.897, 3.242, 10.878], ["Ru", 2.009, 0.916, 11.099], ["Ru", 3.509, 2.905, 11.827], ["Ru", 2.323, 5.333, 12.2], ["Ru", -0.234, 5.694, 12.996], ["Ru", 0.883, 3.225, 13.182], ["Ru", 4.392, 1.167, 13.935], ["Ru", 3.389, 3.621, 14.073], ["Ru", 1.858, 1.431, 14.762], ["Ru", 1.532, 5.224, 14.852], ["Ru", -0.988, 5.535, 15.612], ["Ru", 0.109, 3.123, 15.819], ["Ru", 2.622, 3.42, 16.522], ["Ru", 3.703, 1.011, 16.599], ["Ru", 1.189, 1.308, 17.356], ["Ru", 0.828, 5.069, 17.501], ["Ru", 3.346, 5.371, 18.225], ["Ru", -0.621, 2.95, 18.378], ["Ru", 1.902, 3.249, 19.106], ["Ru", 2.98, 0.845, 19.234], ["Ru", 0.456, 1.138, 19.961], ["Ru", 0.102, 4.902, 20.1], ["Ru", 2.627, 5.201, 20.825], ["Ru", 3.698, 2.793, 20.977]], "upper_crystal": {"fills_the_heights_above_A": 21.335, "vectors_A": [[-5.0477, 0.0, 0.0], [1.4262, -6.1701, 0.0], [-1.4486, -2.1125, 0.8666]], "atoms_A": [["Ru", 4.423, 2.954, 18.374], ["Ru", 6.947, 3.251, 19.096]]}}, "run_times": ["r²SCAN relaxation between two leads, in our DFT code (72 atoms): 11 s on one H200.", "r²SCAN relaxation of a bicrystal and its third vector, in our DFT code, 2 runs (168 atoms): 310 to 315 s each on 32 vCPUs (AMD EPYC, AMD EPYC 9755).", "r²SCAN relaxation between two leads, in our DFT code, 2 runs (72 to 216 atoms): 78 to 804 s each on 32 vCPUs (AMD EPYC, Intel Xeon).", "r²SCAN transmission in our DFT code (324 atoms): 513 s on one H100.", "PBEsol transmission in our DFT code, 2 runs (108 to 324 atoms): 102 to 522 s each on one H100.", "LAK transmission in our DFT code (324 atoms): 651 s on one H100.", "r²SCAN transmission in our DFT code, 2 runs (108 atoms): 997 to 1,850 s each on 32 vCPUs (AMD EPYC 9755, Intel Xeon).", "LAK transmission in our DFT code, 2 runs (108 atoms): 951 to 2,725 s each on 32 vCPUs (AMD EPYC, AMD EPYC 9755).", "r²SCAN relaxation of a bicrystal and its third vector, in our DFT code, 2 runs (56 atoms): 97 to 125 s each on 16 vCPUs (AMD EPYC, Intel Xeon 6975P-C).", "PBEsol transmission in our DFT code (108 atoms): 1,576 s on 32 vCPUs (AMD EPYC)."]}